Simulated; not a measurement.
{"formula": "Rh4SnSb", "space_group": "Cmcm", "property": "plasma frequency and Fermi velocity", "method": {"name": "r²SCAN", "program": "The DFT code and BoltzTraP2 26.3.1", "known_error": "In our tests on 28 metals, its plasma frequencies missed the measured ones by 13% in the median and were mostly too high, most of all in the magnets Fe and FeSn, at 1.7 and 2.6 times the measured."}, "notes": ["BoltzTraP2 interpolated the bands from 1326 irreducible k-points. The sums over the Fermi surface are at 300 K, without spin–orbit coupling. The plasma frequency is Drude's, unscreened. All electrons are taken to have one mean free path λ, which isn't calculated. Correlations that make electrons heavier are left out."], "values": {"plasma_frequency_eV": 3.06, "rms_fermi_velocity_1e5_m_per_s": 2.81, "resistivity_times_mean_free_path_1e-16_ohm_m2": 17.2, "lowest_plasma_frequency_eV": 2.27, "highest_plasma_frequency_eV": 3.66, "resistivity_times_mean_free_path_along_best_axis_1e-16_ohm_m2": 13.6, "resistivity_times_mean_free_path_along_worst_axis_1e-16_ohm_m2": 23.1}, "structure": {"cell": {"a": 4.03, "b": 12.91, "c": 7.344}, "sites": [["Rh", "4a", 0, 0, 0], ["Rh", "4c", 0, 0.156, 0.25], ["Rh", "8f", 0, 0.3407, 0.0355], ["Sn", "4c", 0, 0.5168, 0.25], ["Sb", "4c", 0, 0.7979, 0.25]], "relaxed_in": "r²SCAN", "starting_structure": "a calculated one from the Alexandria database"}, "ground_state": {"method": "r²SCAN", "program": "dft", "energy_above_hull_meV_per_atom": 36, "magnetic_order": "none"}, "notes_on_the_results": {"notes": ["The plasma frequency is 3.66 eV along c, 3.09 along a and 2.27 along b, with a root mean square of 3.06. On their own k-mesh, these sums have 0.72 states per eV and atom at the Fermi level.", "The resistivity times λ is 13.6 × 10⁻¹⁶ Ω m² along c, 17.5 along a and 23.1 along b, with a harmonic mean of 17.2."]}, "run_times": {"this_property": ["r²SCAN single point with band energies, 8 runs (12 atoms, 240 k-points): from 11 s (bands at 83 k-points) to 30 s (bands at 663 k-points) on 16 vCPUs (AMD EPYC), summing to 3.0 min.", "BoltzTraP2, band interpolation and Boltzmann transport, 4 runs (12 atoms, 8 bands): from 3 s (83 irreducible k-points) to 12 s (1,326 irreducible k-points) on 4 vCPUs (AMD EPYC), summing to 23 s.", "Together these used 49 vCPU-minutes."]}}